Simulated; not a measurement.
{"formula": "BiAlO3", "space_group": "P4mm", "property": "band gap", "method": {"name": "HSE06, without phonons or spin–orbit coupling, but for the values that name the coupling", "program": "dft", "known_error": "In our tests on 56 compounds of Tl, Pb or Bi, HSE06 without spin–orbit coupling missed the measured gap by 0.5 eV on average, and was usually too wide."}, "notes": ["The change that spin–orbit coupling makes to the gap is from HSE06 made self-consistent with it.", "In our tests on 16 gaps under 4 eV, HSE06 with the coupling was 0.2 eV narrower than measured on average, and it can be 1 eV narrower in an ionic crystal."], "caution": "The crystal's structure or ground state is in some doubt; see the notes after the results.", "values": {"band_gap_eV": 2.95, "gap_type": "indirect", "valence_top_at": "X", "conduction_bottom_at": "Z", "least_direct_gap_eV": 3.55, "least_direct_gap_at": "X", "band_gap_with_spin_orbit_eV": 2.61, "least_direct_gap_with_spin_orbit_eV": 3.14}, "structure": {"cell": {"a": 3.624, "c": 4.497}, "sites": [["Bi", "1a", 0, 0, 0], ["Al", "1b", 0.5, 0.5, 0.4384], ["O", "1b", 0.5, 0.5, 0.8315], ["O", "2c", 0.5, 0, 0.3231]], "relaxed_in": "r²SCAN", "starting_structure": "a calculated one from the Open Quantum Materials Database"}, "ground_state": {"method": "r²SCAN", "program": "dft", "energy_above_hull_meV_per_atom": 54, "band_gap_eV": 2.35, "band_gap_with_spin_orbit_eV": 2.01, "magnetic_order": "none"}, "notes_on_the_results": {"notes": ["The remaining notes are on the crystal's structure and ground state.", "Another structure of this formula, one built by analogy with a form of BiGaO₃, in space group Pcca, lies 8 meV per atom below the crystal."]}, "run_times": {"this_property": ["HSE06 single point with band energies, 2 runs (5 atoms): 7 s (64 k-points, bands at 1 k-point) and 14 s (245 k-points, bands at 3 k-points) on 16 vCPUs (AMD EPYC).", "HSE06+SOC single point with band energies (5 atoms, 64 k-points, bands at 1 k-point): 29 s on 16 vCPUs (AMD EPYC).", "Together these used 13 vCPU-minutes."]}}